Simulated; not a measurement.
{"formula": "Ti2MnFe", "space_group": "P4/mmm", "property": "plasma frequency and Fermi velocity", "method": {"name": "r²SCAN", "program": "The DFT code and BoltzTraP2 26.3.1", "known_error": "In our tests on 28 metals, its plasma frequencies missed the measured ones by 13% in the median and were mostly too high, most of all in the magnets Fe and FeSn, at 1.7 and 2.6 times the measured."}, "notes": ["BoltzTraP2 interpolated the bands from 324 irreducible k-points. The sums over the Fermi surface are at 300 K, without spin–orbit coupling. The plasma frequency is Drude's, unscreened. All electrons are taken to have one mean free path λ, which isn't calculated. Correlations that make electrons heavier are left out.", "These are the figures of the magnetic order that is given, and can change much with that order.", "The remaining notes are on the crystal's structure and ground state.", "r²SCAN puts the magnetic metals Cr, Fe and Co too low in energy beside many of their compounds, so one that has been made can seem unstable, most of all where that element is among its competing phases.", "r²SCAN can give a metal moments that are too large, or that the real one lacks, and can choose the wrong order."], "structure": {"cell": {"a": 2.992, "c": 6.177}, "sites": [["Ti", "2g", 0, 0, 0.2608], ["Mn", "1c", 0.5, 0.5, 0], ["Fe", "1d", 0.5, 0.5, 0.5]], "relaxed_in": "r²SCAN", "starting_structure": "a calculated one from the Open Quantum Materials Database"}, "values": {"plasma_frequency_eV": 4.98, "rms_fermi_velocity_1e5_m_per_s": 3.98, "resistivity_times_mean_free_path_1e-16_ohm_m2": 8.82, "lowest_plasma_frequency_eV": 4.87, "highest_plasma_frequency_eV": 5.18, "resistivity_times_mean_free_path_along_best_axis_1e-16_ohm_m2": 8.68, "resistivity_times_mean_free_path_along_worst_axis_1e-16_ohm_m2": 9.11, "spin_polarisation_of_current_percent": 0}, "ground_state": {"method": "r²SCAN", "program": "dft", "energy_above_hull_meV_per_atom": 9, "magnetic_order": "ferrimagnetic"}, "notes_on_the_results": {"notes": ["The plasma frequency is 4.87 eV in the ab plane and 5.18 along c, with a root mean square of 4.98.", "The resistivity times λ is 8.68 × 10⁻¹⁶ Ω m² in the ab plane and 9.11 along c, with a harmonic mean of 8.82.", "The mean plasma frequency is 3.53 eV for the majority spin and 3.51 eV for the minority spin, which add in squares. In these sums the two spins have 0.24 and 0.58 states per eV and atom, with root-mean-square velocities of 5.18 and 3.34 × 10⁵ m/s. With one relaxation time, the current's spin polarisation is 0%."]}, "run_times": {"this_property": ["r²SCAN single point with band energies, 3 runs (4 atoms, 3,872 k-points, spin-polarised): from 12 s (bands at 126 k-points) to 14 s (bands at 324 k-points) on 16 vCPUs (AMD EPYC), summing to 38 s.", "BoltzTraP2, band interpolation and Boltzmann transport, 2 runs (4 atoms, 12 bands): 14 s (126 irreducible k-points) and 19 s (324 irreducible k-points) on 4 vCPUs (AMD EPYC).", "Together these used 12 vCPU-minutes."]}}